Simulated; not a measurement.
{"formula": "MoIr3", "space_group": "P6_3/mmc", "property": "phonon spectrum", "method": {"name": "harmonic phonons by finite displacements in r²SCAN", "program": "The DFT code for the forces and phonopy 4.13 for the interpolation, with our own scripts for the force constants and sums", "known_error": "In our tests on crystals that r²SCAN makes metals without moments, the entropy at 298 K was typically 2% from the measured one and at worst 13% too low (13 crystals), the highest optical frequency at Γ, without any longitudinal shift, typically 4% and at worst 14% (14), and the zone's boundary wasn't tested."}, "notes": ["The force constants are from frozen waves at 4 distinct wavevectors, on a superlattice that is at least 8 Å across.", "The electrons are smeared by 0.15 eV, which weakens any anomaly that comes from the Fermi surface.", "On a superlattice under 10 Å across the displacements may be off by 5% or more, since it has few of the long waves on which they rest.", "The sums over the modes are given whether or not the crystal survives to each temperature, and leave out anharmonicity, thermal expansion and the electrons' part.", "The k-points can move a metal's low modes far: in our tests a denser mesh raised one by half in one metal, and made a large imaginary one real in another.", "An instability that the Fermi surface causes between the calculated wavevectors could be missed, as could a weak one to a uniform strain.", "The Debye temperature is that of a Debye spectrum with the same mean frequency, and can lie far from the usual one, which rests on the sound waves.", "The dispersion's lines are in the reciprocal axes of the conventional cell, and run from Γ up to the wave that doubles the primitive cell. A point with * is interpolated, which is least sure for the lowest branches, and can make a real mode imaginary. On a superlattice under 10 Å across, a low mode with * can be off by half or more, as one was in our test of HfVGe.", "The values leave out spin–orbit coupling."], "values": {"has_imaginary_modes": false, "highest_frequency_cm-1": 256, "optical_frequencies_at_gamma_cm-1": [101, 122, 122, 138, 138, 159, 159, 162, 162, 170, 170, 170, 172, 179, 188, 192, 206, 206, 207, 207, 217], "frequencies_at_zone_boundary_cm-1": {"M": [90, 91, 94, 100, 132, 138, 145, 150, 151, 152, 159, 164, 167, 171, 174, 182, 190, 191, 203, 206, 214, 224, 229, 245], "A": [102, 102, 102, 102, 129, 129, 129, 129, 139, 139, 141, 141, 166, 166, 166, 166, 171, 171, 219, 219, 219, 219, 236, 236], "L": [114, 114, 122, 122, 131, 131, 132, 132, 148, 148, 158, 158, 176, 176, 176, 176, 201, 201, 221, 221, 224, 224, 256, 256]}, "dispersion_cm-1": {"(ζ, 0, 0)": {"ζ = 0": [0, 0, 0, 101, 122, 122, 137, 137, 159, 159, 162, 162, 170, 170, 170, 172, 179, 188, 192, 206, 206, 207, 207, 217], "ζ = 1/8*": [26, 29, 51, 104, 122, 125, 134, 137, 158, 159, 163, 166, 167, 171, 173, 176, 178, 189, 190, 204, 207, 211, 214, 217], "ζ = 1/4*": [51, 56, 94, 108, 124, 126, 133, 135, 156, 161, 163, 163, 171, 172, 177, 179, 181, 187, 194, 205, 216, 217, 218, 228], "ζ = 3/8*": [74, 77, 103, 113, 128, 132, 133, 143, 153, 160, 161, 164, 168, 174, 174, 181, 188, 188, 200, 206, 215, 223, 225, 240], "ζ = 1/2": [90, 91, 94, 100, 132, 138, 145, 150, 151, 152, 159, 164, 167, 171, 174, 182, 190, 191, 203, 206, 214, 224, 229, 245]}, "(ζ, ζ, 0)": {"ζ = 0": [0, 0, 0, 101, 122, 122, 137, 137, 159, 159, 162, 162, 170, 170, 170, 172, 179, 188, 192, 206, 206, 207, 207, 217], "ζ = 1/6*": [58, 65, 104, 113, 120, 124, 131, 138, 157, 158, 163, 166, 171, 171, 178, 180, 182, 188, 196, 208, 213, 216, 226, 229], "ζ = 1/4*": [83, 92, 114, 117, 119, 123, 135, 150, 153, 159, 163, 165, 169, 169, 176, 180, 186, 195, 203, 214, 214, 221, 232, 239], "ζ = 1/3*": [97, 111, 111, 113, 113, 119, 147, 147, 156, 161, 161, 166, 166, 167, 177, 177, 187, 198, 209, 209, 217, 229, 229, 240], "ζ = 1/2": [90, 91, 94, 100, 132, 138, 145, 150, 151, 152, 159, 164, 167, 171, 174, 182, 190, 191, 203, 206, 214, 224, 229, 245]}, "(0, 0, ζ)": {"ζ = 0": [0, 0, 0, 101, 122, 122, 137, 137, 159, 159, 162, 162, 170, 170, 170, 172, 179, 188, 192, 206, 206, 207, 207, 217], "ζ = 1/8*": [28, 28, 55, 104, 125, 125, 133, 133, 155, 155, 162, 162, 165, 168, 170, 170, 180, 183, 201, 208, 208, 209, 209, 221], "ζ = 1/4*": [56, 56, 101, 113, 126, 126, 129, 129, 142, 142, 155, 161, 165, 165, 167, 167, 170, 184, 212, 212, 213, 215, 215, 229], "ζ = 3/8*": [80, 80, 119, 119, 125, 125, 126, 132, 136, 136, 146, 152, 163, 163, 164, 168, 168, 180, 217, 217, 219, 219, 227, 236], "ζ = 1/2": [102, 102, 102, 102, 129, 129, 129, 129, 139, 139, 141, 141, 166, 166, 166, 166, 171, 171, 219, 219, 219, 219, 236, 236]}}, "density_of_states": {"bin_width_cm-1": 20, "percent_of_modes": [0, 0, 1, 1, 3, 10, 14, 15, 20, 10, 11, 10, 4]}, "mean_frequency_cm-1": 166, "mean_frequency_by_element_cm-1": {"Mo": 212, "Ir": 150}, "debye_temperature_of_the_mean_frequency_K": 318, "widest_gap_cm-1": 0, "zero_point_energy_meV_per_atom": 30.8, "vibrational_free_energy_meV_per_atom": {"50 K": 31, "100 K": 28, "200 K": 10, "298 K": -18, "600 K": -148, "1000 K": -381}, "vibrational_entropy_J_per_K_mol_atoms": {"50 K": 2.1, "100 K": 9.6, "200 K": 23.1, "298 K": 32.2, "600 K": 49.2, "1000 K": 61.8}, "isochoric_heat_capacity_J_per_K_mol_atoms": {"50 K": 5.9, "100 K": 15.9, "200 K": 22.1, "298 K": 23.6, "600 K": 24.6, "1000 K": 24.8}, "isochoric_specific_heat_at_298_K_J_per_g_K": 0.14, "mean_on_site_force_constant_N_per_m": {"Mo": 260, "Ir": 270}, "rms_displacement_along_one_axis_at_298_K_Å": {"Mo": 0.047, "Ir": 0.047}, "rms_displacement_along_one_axis_at_0_K_Å": {"Mo": 0.03, "Ir": 0.025}, "rms_displacement_by_axis_at_298_K_Å": {"Mo": {"c": 0.048, "perpendicular to c": 0.047}, "Ir": {"c": 0.048, "perpendicular to c": 0.047}}}, "structure": {"cell": {"a": 5.502, "c": 4.387}, "sites": [["Mo", "2c", "1/3", "2/3", 0.25], ["Ir", "6h", 0.8336, 0.6672, 0.25]], "relaxed_in": "r²SCAN", "starting_structure": "a measured one from the Crystallography Open Database"}, "ground_state": {"method": "r²SCAN", "program": "dft", "energy_above_hull_meV_per_atom": 0, "magnetic_order": "none"}, "notes_on_the_results": {"notes": ["The zone's boundary is listed only where a wave doubles the cell. The softest mode there has 98% of its kinetic energy on Ir, and moves the atoms mostly along c. Ir moves furthest.", "The spectrum has no gap wider than 6 cm⁻¹."]}, "run_times": {"this_property": ["r²SCAN single point (8 atoms, 1,200 k-points): 18 s on 4 vCPUs (AMD EPYC).", "r²SCAN single point, 14 runs: from 36 s (8 atoms, 1,200 k-points) to 2.6 min (16 atoms, 600 k-points) on 16 vCPUs, summing to 19 min.", "phonopy, phonon spectrum and thermal properties from given force constants (8 atoms): 2 s on 4 vCPUs (AMD EPYC).", "phonopy, phonon density of states from given force constants (8 atoms): 2 s on 4 vCPUs (AMD EPYC).", "phonopy, phonon dispersion from given force constants (8 atoms): 2 s on 4 vCPUs (AMD EPYC).", "Together these used 5.1 vCPU-hours."]}}